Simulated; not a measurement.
{"fragment": "CH2CH2OH", "formula": "C2H5O", "covered_by": "Cl*, 10 in the cell, or 8.9 a nm²", "face": "Mo(110)", "about": "Part of a network of reactions for the thermal atomic layer deposition of Mo on itself. The slab was cut from the crystal at rev-vdW-DF2's lattice (a = 3.149 Å), and is 6.7 Å thick, with its lowest 50% of atoms held. In rev-vdW-DF2's tests of this slab with Cl, CO and an adatom, a finer k-mesh than the energies' moved an energy of adsorption by up to 0.03 eV (1.5%), a wider cell (where the site was the same) by 0.02 eV (0.8%), and more held layers by 0.02 eV (0.9%), where the percentages are of those energies' mean size. ", "method": "Plane-wave PAW DFT in our DFT code. rev-vdW-DF2 made the structures and vibrations, from starts that learned potentials proposed, and r²SCAN+rVV10, optB88-vdW and RPBE are single points on those structures. optB88-vdW is close kin to rev-vdW-DF2, so their agreement shows little. RPBE has no dispersion, so it binds large fragments too weakly, to the slab and to each other. A star marks what is adsorbed. Energies are electronic, with no zero-point energy unless they say so. PET-MAD ran with D3 dispersion. The slab is Mo64, with its lowest 32 atoms held, in a cell of 1.12 nm² by 22.5 Å, with a dipole correction. Its k-mesh is 2×2 shifted for structures and 3×3 for energies, which are extrapolated from a Gaussian smearing of 0.2 eV. Each energy had a search for lower electronic states. rev-vdW-DF2's also tested for a magnet, and the other methods have spin only where it found one. In a bond or a structure the slab's atoms are marked (s) and the layer's (l), and z is from the slab's highest atom under the layer alone. Atoms count as bonded within 1.22 times the sum of their covalent radii plus 0.1 Å, and hollows of different stacking aren't told apart. Wavenumbers are with the slab held still, so by the reduced mass the stretch of a bond to one of its atoms is too low, by up to about half where that atom is much the lighter. The layer is held still too, so the stretch of a heavy atom's bond to one of its light atoms can be several times too low. The layer's copies are spectators, and whatever the equation names is added to them. Every structure has that same count, which stay whole on the slab but are arranged anew, and its energy is taken against the layer alone, as its own search arranged it, which needn't be the lowest way. What is added can squeeze the spectators into the rest of a small cell, which can cost more than on a wide face at this coverage. Only a metal atom that is added, bare or in a complex, may bond to spectators, and not if one of its ligands is their like. Any other bond to one counts as another species, and so as another step. Whether such a layer would form, or last at a process's temperature, isn't tested here.", "the_layer_alone_in_rev-vdW-DF2": {"copies_by_their_bonds": {"Cl to 3 Mo": 10}}, "known_errors": ["Against 9 binding energies of H, O and small molecules on Ru, Rh and Ir, derived from measurements, the mean absolute error was 0.33 eV (29% of the mean size) in rev-vdW-DF2, 0.49 (43%) in r²SCAN+rVV10, 0.33 (29%) in optB88-vdW and 0.29 (25%) in RPBE. In rev-vdW-DF2, all of them were too strong. RPBE's error is mostly that of NH₃ and two alkanes, which it binds too weakly or not at all. In rev-vdW-DF2, 7 differences between them of over 0.2 eV (0.61 on average) were 25% off, and 100% had the right sign. So rev-vdW-DF2 missed our pass mark (0.2 eV and 25%, with differences under 50% off and 85% right in sign). Trends between faces are barely tested. No measured case had a halogen, a precursor or a large ligand, or was on Mo or a compound.", "That check is of clean faces. Among spectators only two values were checked, water's binding among O on Ru and CO's barrier to burning among O on Rh (with 0.44 of a layer, against the measured 0.5), and the mean absolute error was 0.18 eV (20% of the mean size) in rev-vdW-DF2, 0.33 (37%) in r²SCAN+rVV10, 0.18 (21%) in optB88-vdW and 0.27 (30%) in RPBE. These are too few for a pass.", "A lower arrangement may exist. A fragment that is no step's reactant has seldom had such a start.", "Of 161 random states and tops on covered faces, a search twice as long from another seed found one lower by over 0.1 eV for 29 (18%), by 1.12 eV at most, and only a higher one for 25. It found one for 1 of the 2 that had none.", "In 14 random cases with no spin in the narrower cells, VASP's r²SCAN+rVV10 gave the saddles' heights over their two ends within 0.008 eV of this program's on average (1.0% of their mean size), and 0.04 eV at worst."], "search": "The learned potential PET-MAD relaxed 72 starts, and then 32 changes to the lowest. One more had DFT's state on the clean face, held while the spectators settled. Some were set aside, as it bonded to a spectator (5 starts); it broke up (2 starts). Another learned potential relaxed the lowest again. DFT relaxed 6 of the proposed structures.", "reaction": "2 CH4(g) + H2O(g) → CH2CH2OH* + 2.5 H2(g)", "its_energy_eV": {"covered": {"rev-vdW-DF2": 2.61, "r²SCAN+rVV10": 2.78, "optB88-vdW": 2.56, "RPBE": 4.36, "range": "1.80 eV, 58% of their mean size (0.22 eV without RPBE)", "signs": "agree"}, "clean": {"rev-vdW-DF2": 0.9, "r²SCAN+rVV10": 0.91, "optB88-vdW": 0.89, "RPBE": 2.19}}, "rise_from_the_clean_face_eV": {"rev-vdW-DF2": 1.72, "r²SCAN+rVV10": 1.87, "optB88-vdW": 1.68, "RPBE": 2.17, "range": "0.49 eV, 26% of their mean size (0.19 eV without RPBE)", "signs": "agree"}, "in_rev-vdW-DF2": {"bonded": "C to 2 Mo; H to 1 Mo; O to 1 Mo", "bonded_on_the_clean_face": "C to 2 Mo; H to 1 Mo; O to 2 Mo", "bonds_to_the_slab_Å": {"C1–Mo(s)": [2.35, 2.47], "H3–Mo(s)": [2.11], "O7–Mo(s)": [2.15]}, "own_bonds_Å": {"C1–H2": 1.1, "C1–H3": 1.13, "C1–C4": 1.52, "C4–H5": 1.1, "C4–H6": 1.1, "C4–O7": 1.45, "O7–H8": 1.0}, "bader_charge_e": -0.37, "bader_charges_e": {"C1": -0.36, "H2": 0.04, "H3": -0.02, "C4": 0.45, "H5": 0.03, "H6": 0.03, "O7": -1.13, "H8": 0.59}, "work_function_eV": {"the_layer_alone": 4.63, "with_it": 4.55}, "wavenumbers_cm-1": "138 172 177 268 319 359 504 592 649 881 931 1002 1103 1186 1227 1241 1359 1370 1444 2689 2916 2980 2997 3106", "to_the_nearest_spectators_Å": ["H8–Cl(l) 2.07", "H3–Cl(l) 2.56", "H2–Cl(l) 2.62"], "structure_Å": "C1 0.00 0.00 1.80; H2 -0.96 -0.13 2.31; H3 0.42 -1.05 1.83; C4 0.88 0.86 2.69; H5 0.28 1.60 3.23; H6 1.44 0.25 3.43; O7 1.87 1.57 1.90; H8 2.28 2.37 2.34; Mo(s) 0.24 -1.07 -0.28; Mo(s) -0.62 1.32 -0.19; Mo(s) 2.01 1.48 -0.24; Cl(l) 3.36 4.13 2.28; Cl(l) 2.40 -2.66 1.76; Cl(l) -3.50 -0.40 1.71"}, "run_times": ["a search for a fragment's layers with the learned potential PET-MAD (80 atoms): 1,005 s on 16 vCPUs (AMD EPYC).", "anneals by molecular dynamics, and relaxations with a learned potential, and not DFT (74 atoms): 76 s on one shared H100.", "relaxations with a learned potential, and not DFT, 2 runs (74 to 82 atoms): 2 s each on one shared H100.", "rev-vdW-DF2 relaxation of a slab in our DFT code, 11 runs (74 to 82 atoms): 46 to 366 s each on 16 vCPUs (AMD EPYC, Intel Xeon).", "rev-vdW-DF2 single point on a slab in our DFT code, with a search for lower electronic states, 3 runs (74 to 82 atoms): 24 to 465 s each on 16 vCPUs (AMD EPYC, Intel Xeon).", "a search for a fragment's poses with the learned potential PET-MAD (72 atoms): 413 s on 16 vCPUs (AMD EPYC).", "a search for a fragment's poses among spectators with the learned potential PET-MAD (82 atoms): 520 s on 16 vCPUs (Intel Xeon).", "a search for spectators' places around a held fragment with the learned potential PET-MAD (82 atoms): 213 s on 16 vCPUs (Intel Xeon).", "r²SCAN+rVV10 single point on a slab in our DFT code, with a search for lower electronic states, 2 runs (74 to 82 atoms): 142 to 210 s each on 16 vCPUs (AMD EPYC).", "optB88-vdW single point on a slab in our DFT code, with a search for lower electronic states, 2 runs (74 to 82 atoms): 40 to 128 s each on 16 vCPUs (AMD EPYC, Intel Xeon).", "RPBE single point on a slab in our DFT code, with a search for lower electronic states, 2 runs (74 to 82 atoms): 28 to 55 s each on 16 vCPUs (AMD EPYC).", "rev-vdW-DF2 force constants of an adsorbate by finite differences in our DFT code, 2 runs (82 atoms): 810 to 1,682 s each on 16 vCPUs (Intel Xeon)."]}